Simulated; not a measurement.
{"formula": "YIr2O6", "space_group": "P-31m", "property": "band gap", "method": {"name": "HSE06, without phonons or spin–orbit coupling", "program": "The DFT code (and the DFT code for the ground state's spin–orbit coupling)", "known_error": "In our one test on a magnet of a 4d or 5d metal HSE06's gap was about 2 eV wider than the measured one, and in 44 magnetic insulators of 3d metals it missed by 0.7 eV on average."}, "notes": ["Whether the gap is direct is judged in the zone of the magnetic cell, which is twice as large as the crystal's primitive cell and folds its bands.", "HSE06 with spin–orbit coupling isn't set up here for magnets.", "Spin–orbit coupling, which is left out, may change this gap.", "An atomic sphere holds only a third to three quarters of a 4d or 5d ion's spin.", "The remaining notes are on the crystal's structure and ground state.", "The ground state's two gaps alone don't show whether spin–orbit coupling has inverted the bands.", "The magnetic orders were compared without spin–orbit coupling, which is strong on Ir, and can change which is lowest.", "r²SCAN can choose the wrong magnetic order, or give one to a crystal that really has none."], "caution": "Some of these results are doubtful; see the notes after them.", "structure": {"cell": {"a": 5.205, "c": 4.779}, "sites": [["Y", "1a", 0, 0, 0], ["Ir", "2d", "1/3", "2/3", 0.5], ["O", "6k", 0.3583, 0, 0.2785]], "relaxed_in": "r²SCAN", "starting_structure": "a calculated one from the Alexandria database"}, "values": {"band_gap_eV": 0.81, "gap_type": "indirect", "least_direct_gap_eV": 0.89, "band_gap_with_spin_orbit_eV": null, "sizes_of_the_largest_moments_within_atomic_spheres_μB": {"Ir": 0.67, "O": 0.17}}, "ground_state": {"method": "r²SCAN", "program": "The DFT code, and the DFT code for spin–orbit coupling, in r²SCAN's locally collinear form", "energy_above_hull_meV_per_atom": 70, "band_gap_eV": 0.37, "band_gap_with_spin_orbit_eV": 0.17, "magnetic_order": "antiferromagnetic"}, "notes_on_the_results": {"notes": ["HSE06 can hold up moments and open a false gap in a compound of a 4d or 5d metal that is really a metal, as many ruthenates and molybdates are.", "The remaining notes are on the crystal's structure and ground state.", "The two runs' gaps are 0.17 eV with the coupling and 0.37 eV without it.", "With spin–orbit coupling, Ir's spin density can point many ways within each atom, and r²SCAN has no unique form for that. The run with it takes the locally collinear form, which follows the spin's direction at each point. The gap and Ir's spin can depend strongly on that choice, and on the code. The projected form, which is the DFT code's default and takes only the spin along one axis, tends to give narrower gaps, and the multicollinear form wider ones. None is known to be the most accurate."]}, "run_times": {"this_property": ["HSE06 single point with band energies (18 atoms, 48 k-points, bands at 5 k-points, spin-polarised): 34 s on 16 vCPUs (AMD EPYC 9R45).", "PBEsol+U single point, 4 runs (18 atoms, 12 k-points, spin-polarised): 4 to 16 s each on 4 vCPUs (Intel Xeon), summing to 35 s.", "PBEsol+U search for the lowest filling of the orbitals (18 atoms, 12 k-points, spin-polarised, light settings): 17 s on 4 vCPUs (AMD EPYC 9R45).", "HSE06 single point with band energies (18 atoms, 48 k-points, bands at 5 k-points, spin-polarised): 3.0 min on 16 vCPUs (AMD EPYC).", "Together these used 61 vCPU-minutes."]}}